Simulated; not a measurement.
{"formula": "MgMoF5", "space_group": "C2/c", "property": "phonon spectrum", "method": {"name": "harmonic phonons by finite displacements in r²SCAN+U", "program": "Our DFT code for the forces and phonopy 4.13 for the interpolation, with our own scripts for the force constants and sums", "known_error": "In our tests of r²SCAN, 11 of 136 crystals with a measured structure had an imaginary mode, and in 7 crystals whose lowest mode was at 20i to 73i cm⁻¹, VASP's lay within 9 cm⁻¹ of it."}, "notes": ["The force constants are from frozen waves at 6 distinct wavevectors, on a superlattice that is at least 10 Å across.", "The LO–TO splitting is from Born charges and ε∞ found by perturbation theory in our DFT code with PBEsol+U, on the crystal as relaxed in PBEsol+U, with a U of 4.38 eV on Mo, so the longitudinal modes and the highest frequency are less sure than the rest.", "The optical frequencies at Γ are without the shift of the longitudinal modes.", "The zone's boundary is listed only where a wave doubles the cell.", "The dispersion's lines are in the reciprocal axes of the conventional cell, and run from Γ up to the wave that doubles the primitive cell. A point with * is interpolated, which is least sure for the lowest branches, and can make a real mode imaginary. At ζ = 0 the longitudinal modes have their shift for that direction. A mode with * that lies below the lowest calculated one may be the interpolation's own error.", "A negative frequency is an imaginary one.", "Wavevectors q are in the reciprocal axes of the conventional cell.", "The remaining notes are on the crystal's structure and ground state.", "The gap in r²SCAN+U may be too narrow, but a U on Mo or W can also open a gap in a crystal that is really a metal.", "r²SCAN+U can choose the wrong magnetic order, or give one to a crystal that really has none."], "caution": "Some of these results are doubtful; see the notes after them.", "values": {"has_imaginary_modes": true, "most_imaginary_frequency_cm-1": -68, "most_imaginary_at": "q = (1/2, 1/2, 0)", "highest_frequency_cm-1": 706, "optical_frequencies_at_gamma_cm-1": [-33, 23, 47, 96, 106, 120, 136, 139, 160, 169, 172, 191, 192, 192, 214, 217, 230, 242, 242, 257, 270, 278, 281, 324, 332, 350, 361, 408, 421, 472, 488, 499, 505, 518, 549, 570, 573, 602, 639], "highest_longitudinal_frequency_at_gamma_cm-1": 706, "frequencies_at_zone_boundary_cm-1": {"q = (1/2, 1/2, 0)": [-68, 38, 88, 93, 98, 106, 115, 131, 135, 156, 158, 159, 162, 176, 179, 185, 190, 193, 205, 217, 225, 226, 233, 254, 279, 315, 321, 334, 379, 383, 406, 411, 486, 488, 510, 520, 526, 552, 573, 600, 623, 659], "q = (1, 0, 0)": [-51, -35, 74, 80, 102, 112, 116, 119, 137, 139, 144, 165, 166, 178, 180, 184, 190, 194, 199, 217, 229, 230, 237, 261, 280, 280, 332, 343, 349, 363, 431, 462, 473, 496, 500, 505, 555, 564, 565, 573, 608, 635], "q = (0, 0, 1/2)": [29, 29, 73, 73, 87, 87, 101, 101, 112, 112, 130, 130, 157, 157, 193, 193, 201, 201, 235, 235, 240, 240, 264, 264, 304, 304, 329, 329, 373, 373, 392, 392, 491, 491, 508, 508, 542, 542, 588, 588, 638, 638], "q = (1, 0, 1/2)": [36, 36, 85, 85, 109, 109, 131, 131, 144, 144, 153, 153, 162, 162, 181, 181, 188, 188, 210, 210, 215, 215, 232, 232, 305, 305, 330, 330, 386, 386, 412, 412, 489, 489, 504, 504, 555, 555, 576, 576, 630, 630], "q = (1/2, 1/2, 1/2)": [51, 64, 66, 92, 99, 103, 105, 110, 127, 140, 147, 157, 169, 172, 179, 189, 198, 207, 211, 212, 234, 237, 242, 249, 292, 295, 326, 334, 380, 383, 393, 402, 490, 490, 511, 519, 539, 552, 584, 596, 629, 635]}, "dispersion_cm-1": {"(ζ, 0, 0)": {"ζ = 0": [-32, 0, 0, 0, 23, 47, 96, 106, 120, 136, 140, 160, 169, 172, 191, 192, 192, 214, 217, 230, 242, 242, 270, 271, 281, 284, 324, 332, 350, 361, 408, 421, 473, 488, 499, 505, 518, 549, 570, 602, 639, 706], "ζ = 1/2*": [-49, -14, 39, 53, 83, 95, 102, 110, 118, 145, 147, 159, 163, 170, 185, 185, 202, 206, 223, 226, 229, 240, 245, 258, 274, 289, 328, 338, 361, 375, 414, 428, 472, 497, 499, 508, 526, 550, 576, 601, 606, 683], "ζ = 3/4*": [-51, -29, 62, 72, 96, 106, 118, 121, 136, 143, 151, 155, 157, 179, 181, 182, 198, 203, 206, 218, 228, 231, 238, 248, 277, 284, 330, 342, 358, 390, 425, 430, 473, 497, 500, 505, 543, 553, 569, 586, 622, 644], "ζ = 1": [-51, -35, 74, 80, 102, 112, 116, 119, 137, 139, 144, 165, 166, 178, 180, 184, 190, 194, 199, 217, 229, 230, 237, 261, 280, 280, 332, 343, 349, 363, 431, 462, 473, 496, 500, 505, 555, 564, 565, 573, 608, 635]}, "(0, ζ, 0)": {"ζ = 0": [-33, 0, 0, 0, 23, 47, 96, 106, 121, 136, 139, 161, 172, 172, 191, 192, 192, 217, 230, 242, 242, 249, 257, 273, 278, 281, 332, 350, 353, 361, 408, 422, 472, 499, 505, 518, 546, 549, 573, 602, 630, 639], "ζ = 1/2*": [-70, 71, 91, 99, 102, 108, 112, 125, 127, 133, 149, 161, 165, 171, 182, 190, 197, 204, 206, 215, 226, 234, 245, 246, 258, 311, 329, 337, 348, 382, 409, 438, 485, 489, 509, 525, 543, 547, 577, 611, 613, 632], "ζ = 1": [-51, -35, 74, 80, 102, 112, 116, 119, 137, 139, 144, 165, 166, 178, 180, 184, 190, 194, 199, 217, 229, 230, 237, 261, 280, 280, 332, 343, 349, 363, 431, 462, 473, 496, 500, 505, 555, 564, 565, 573, 608, 635]}, "(0, 0, ζ)": {"ζ = 0": [0, 0, 0, 23, 47, 51, 96, 106, 120, 136, 139, 160, 169, 188, 191, 192, 194, 214, 217, 230, 242, 243, 260, 270, 281, 312, 324, 332, 350, 361, 408, 421, 488, 495, 505, 518, 524, 549, 570, 602, 632, 639], "ζ = 1/4*": [-41, 43, 54, 60, 64, 65, 100, 101, 118, 118, 148, 151, 161, 162, 189, 196, 200, 208, 218, 241, 241, 250, 253, 268, 289, 312, 318, 350, 350, 361, 401, 411, 488, 494, 506, 512, 532, 547, 576, 598, 635, 639], "ζ = 1/2": [29, 29, 73, 73, 87, 87, 101, 101, 112, 112, 130, 130, 157, 157, 193, 193, 201, 201, 235, 235, 240, 240, 264, 264, 304, 304, 329, 329, 373, 373, 392, 392, 491, 491, 508, 508, 542, 542, 588, 588, 638, 638]}}, "density_of_states": {"bin_width_cm-1": 40, "percent_of_modes": [1, 5, 11, 10, 12, 11, 6, 3, 5, 5, 3, 1, 8, 5, 4, 4, 1, 0], "percent_imaginary": 1.7}, "mean_frequency_cm-1": null, "zero_point_energy_meV_per_atom": null, "vibrational_entropy_J_per_K_mol_atoms": null, "isochoric_heat_capacity_J_per_K_mol_atoms": null}, "structure": {"cell": {"a": 8.637, "b": 6.405, "c": 7.533, "beta": 115.15}, "sites": [["Mg", "4e", 0, 0.4783, 0.25], ["Mo", "4a", 0, 0, 0], ["F", "4e", 0, 0.1427, 0.25], ["F", "8f", 0.0198, 0.3112, 0.9488], ["F", "8f", 0.243, 0.4543, 0.3557]], "relaxed_in": "r²SCAN+U (U = 2.7 eV on Mo)", "starting_structure": "a calculated one from the Alexandria database"}, "ground_state": {"method": "r²SCAN+U", "program": "our DFT code", "energy_above_hull_meV_per_atom": 69, "magnetic_order": "antiferromagnetic"}, "notes_on_the_results": {"notes": ["There are imaginary modes at 3 of the 6 wavevectors that were calculated. The lowest calculated mode is 68i cm⁻¹ at q = (1/2, 1/2, 0). It has 48% of its kinetic energy on F, 29% on Mo and 23% on Mg, and moves the atoms mostly along c. So the crystal would distort at 0 K, unless zero-point motion prevents it. Heat can make such a structure stable, which harmonic phonons can't show.", "The sums over the modes don't count as values, since they need every mode to be real. With every imaginary mode, which is 1.7% of all, taken as a real one of the same size, the sums over the zone give a mean frequency of 287 cm⁻¹, a zero-point energy of 53.4 meV per atom, and at 298 K an entropy of 24.8 and a heat capacity of 20.7 J/(K·mol of atoms). The lowest gap in the spectrum runs from 462 to 472 cm⁻¹.", "The forces are those of its calculated antiferromagnetic order at 0 K.", "The remaining notes are on the crystal's structure and ground state.", "In rougher runs, whose k-points may differ, another magnetic order lies only 2.4 meV per Mo above the one that is given, and has a gap in r²SCAN+U that is about 0.3 eV narrower."]}, "run_times": {"this_property": ["Our DFT code, r²SCAN+U single point, 108 runs (spin-polarised): from 9 s (14 atoms, 72 k-points) to 47 s (28 atoms, 36 k-points) on 16 vCPUs, summing to 35 min.", "Our DFT code, PBEsol+U single point (14 atoms, 63 k-points, spin-polarised): 10 s on 4 vCPUs (AMD EPYC).", "Our DFT code, PBEsol+U single point (14 atoms, 245 k-points, spin-polarised): 13 s on 16 vCPUs (AMD EPYC).", "Our DFT code, PBEsol+U relaxation (14 atoms, 63 k-points, spin-polarised, 5 steps): 8 s on 16 vCPUs (AMD EPYC).", "Our DFT code, PBEsol+U single point with band energies, 2 runs (14 atoms, 245 k-points, spin-polarised): 18 s (bands at 77 k-points) and 20 s (bands at 214 k-points) on 16 vCPUs (AMD EPYC).", "Our DFT code, PBEsol+U DFPT permittivity and Born charges with their ground state (14 atoms, 63 k-points, further k-points of its own for the field's response, spin-polarised): 39 s on 16 vCPUs (Intel Xeon).", "phonopy, phonon spectrum and thermal properties from given force constants (14 atoms): 5 s on 4 vCPUs (AMD EPYC).", "phonopy, phonon density of states from given force constants (14 atoms): 3 s on 4 vCPUs (AMD EPYC).", "phonopy, phonon dispersion from given force constants (14 atoms): 2 s on 4 vCPUs (AMD EPYC).", "Together these used 9.7 vCPU-hours."]}}